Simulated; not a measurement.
{"formula": "Ba2ZnSi2O7", "space_group": "C2/c", "property": "Seebeck coefficient against doping and temperature", "of": {"carriers": "electrons"}, "method": {"name": "Boltzmann equation at a constant relaxation time, on r²SCAN's bands with spin–orbit coupling", "program": "The DFT code and BoltzTraP2 26.3.1"}, "notes": ["BoltzTraP2 interpolated the bands from 115 k-points that symmetry leaves distinct, and misses further points near the edges by about 1 meV.", "Each mass is that of one parabolic band with as many electrons and the same conductivity or Seebeck coefficient.", "The values without an axis are for grains of all orientations side by side. In so low a symmetry the axes are the conductivity's principal ones, which are found anew at each doping and temperature.", "While one sign of carrier conducts, the coefficient depends on how the relaxation time changes with energy, and not on its length. The second set of values has scattering in proportion to the density of states, which in doped crystals missed measurements by more, nearly always falling short, and sometimes had the wrong sign.", "The highest power factor is sought among the dopings of 10¹⁷ to 10²¹ per cm³ that give the coefficient the carriers' own sign, and leave the Fermi level within 0.5 eV of the gap.", "Doping only moves the Fermi level in the static crystal's bands, which is crude at 10²¹ per cm³. Phonon drag and polarons are left out, and whether the crystal can be so doped or so heated isn't calculated.", "The remaining notes are on the crystal's structure and ground state.", "The gap in r²SCAN is typically 20 to 30% too narrow, by our tests."], "caution": "Some of these results are doubtful; see the notes after them.", "structure": {"cell": {"a": 8.44, "b": 10.74, "c": 8.448, "beta": 111.07}, "sites": [["Ba", "8f", 0.2263, 0.0424, 0.4738], ["Zn", "4e", 0, 0.7416, 0.25], ["Si", "8f", 0.1141, 0.2816, 0.1371], ["O", "4e", 0, 0.3333, 0.25], ["O", "8f", 0.0286, 0.3525, 0.9555], ["O", "8f", 0.1093, 0.1323, 0.1322], ["O", "8f", 0.199, 0.1573, 0.7649]], "relaxed_in": "r²SCAN", "starting_structure": "a measured one from the Crystallography Open Database"}, "values": {"net_doping_per_cm3": [1e+18, 1e+19, 1e+20, 1e+21], "seebeck_coefficient_microvolt_per_K": {"300 K": [-385, -196, -60, null], "600 K": [-476, -281, -112, null], "900 K": [-529, -333, -152, null]}, "seebeck_coefficient_with_scattering_by_density_of_states_microvolt_per_K": {"300 K": [-336, -154, -37, null], "600 K": [-426, -233, -76, null], "900 K": [-478, -283, -108, null]}, "seebeck_coefficient_by_axis_microvolt_per_K": {"best conducting": {"300 K": [-385, -196, -61, null], "600 K": [-476, -281, -113, null], "900 K": [-530, -334, -153, null]}, "second": {"300 K": [-386, -197, -61, null], "600 K": [-476, -282, -112, null], "900 K": [-530, -334, -153, null]}, "third": {"300 K": [-385, -196, -60, null], "600 K": [-475, -280, -110, null], "900 K": [-527, -331, -149, null]}}, "conductivity_over_relaxation_time_1e18_per_ohm_m_s": {"300 K": [0.064, 0.64, 6.0, null], "600 K": [0.062, 0.62, 5.9, null], "900 K": [0.06, 0.6, 5.8, null]}, "conductivity_over_relaxation_time_by_axis_1e18_per_ohm_m_s": {"best conducting": {"300 K": [0.065, 0.65, 6.1, null], "600 K": [0.063, 0.63, 6.0, null], "900 K": [0.061, 0.61, 5.9, null]}, "second": {"300 K": [0.063, 0.63, 6.0, null], "600 K": [0.062, 0.61, 5.9, null], "900 K": [0.06, 0.6, 5.8, null]}, "third": {"300 K": [0.063, 0.63, 5.9, null], "600 K": [0.061, 0.61, 5.8, null], "900 K": [0.059, 0.58, 5.6, null]}}, "fermi_level_above_the_conduction_band_bottom_eV": {"300 K": [-0.05, 0.02, 0.17, null], "600 K": [-0.16, -0.03, 0.16, null], "900 K": [-0.28, -0.1, 0.14, null]}, "conductivity_mass_in_electron_masses": {"300 K": [0.44, 0.44, 0.47, null], "600 K": [0.45, 0.46, 0.48, null], "900 K": [0.47, 0.47, 0.49, null]}, "seebeck_mass_in_electron_masses": {"300 K": [0.43, 0.43, 0.44, null], "600 K": [0.44, 0.44, 0.45, null], "900 K": [0.44, 0.44, 0.45, null]}, "highest_power_factor_over_relaxation_time_1e10_W_per_m_K2_s": {"300 K": 2.7, "600 K": 7.5, "900 K": 13}, "doping_at_that_power_factor_per_cm3": {"300 K": 3e+19, "600 K": 7e+19, "900 K": 1e+20}, "seebeck_coefficient_at_that_power_factor_microvolt_per_K": {"300 K": -131, "600 K": -131, "900 K": -139}, "gap_of_these_bands_eV": 4.77}, "ground_state": {"method": "r²SCAN", "program": "dft", "energy_above_hull_meV_per_atom": 0, "magnetic_order": "none"}, "notes_on_the_results": {"notes": ["The bands have a gap of 4.77 eV, against a gap of 4.77 eV without spin–orbit coupling.", "Within 0.3 eV of their bottom, the conduction bands have minima at Γ (one valley).", "A null Seebeck coefficient at one doping is where the Fermi level would lie over 0.5 eV beyond the gap, which wasn't calculated."], "on_the_method": {"known_error": "In our only tests with gaps over 1 eV in r²SCAN, on three oxides and TiCoSb, whose gaps reach 2.2 eV, it fell short of all 14 measured coefficients, typically by a third."}}, "run_times": {"this_property": ["r²SCAN+SOC single point with band energies, 3 runs (24 atoms, 30 k-points): from 36 s (bands at 39 k-points) to 87 s (bands at 84 k-points) on 16 vCPUs (AMD EPYC), summing to 2.7 min.", "BoltzTraP2, band interpolation and Boltzmann transport (24 atoms, 19 bands, 115 irreducible k-points): 9 s on 4 vCPUs (AMD EPYC).", "BoltzTraP2, band interpolation and search for valleys (24 atoms, 19 bands, 115 irreducible k-points): 3 s on 4 vCPUs (AMD EPYC).", "Together these used 44 vCPU-minutes."]}}